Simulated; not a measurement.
{"formula": "HoCu4Ag", "space_group": "F-43m", "property": "surface energy and work function", "of": {"face": "(1 1 0)", "termination": "half a plane of Cu, with HoCu2Ag at 1.26 Å beneath it as cut"}, "method": {"name": "r²SCAN on a slab", "program": "our DFT code", "known_error": "In our r²SCAN tests, work functions were 0.2 eV too low on average and up to 0.7 (37 faces of 16 crystals), and five elements' mean surface energies within 21% of measurement; compounds' are untested."}, "notes": ["The surface stress is rough: in our test on one face of a metal, it went from 0.8 to 1.9 N/m with the mesh and the thickness.", "The cut leaves half of one plane on each side, and a face that ends in a whole plane can have very different values.", "The cut breaks 22.7 Cu–Ag (2.92 Å), 17.1 Cu–Cu (2.47 Å), 17.1 Ho–Cu (2.93 Å) and 5.7 Ho–Ag (3.05 Å) bonds per nm², for the two new faces together.", "The slab is bare and stoichiometric. A learned potential (PET-OMat) chose its cut and starting positions, from which r²SCAN relaxed it. A reconstruction may have been missed, and no other thickness was tried.", "The remaining notes are on the crystal's structure and ground state.", "Ho is calculated as trivalent, with its 4f electrons held in the core, so their moment and levels are left out. Its PAW file is pslibrary's, regenerated with an added f projector that was set by agreement with VASP."], "structure": {"cell": {"a": 7.054}, "sites": [["Ho", "4a", 0, 0, 0], ["Cu", "16e", 0.624, 0.624, 0.624], ["Ag", "4c", 0.25, 0.25, 0.25]], "relaxed_in": "r²SCAN", "starting_structure": "a calculated one from the Materials Project", "slab": {"atoms": 30, "thickness_A": 12.5, "surface_cell": {"a": 4.99, "b": 7.05, "gamma": 90.0}}}, "values": {"surface_energy_J_per_m2": 1.66, "work_function_eV": 4.16, "tensile_surface_stress_averaged_over_directions_N_per_m": 1.0, "outer_atoms_move_out_from_slab_middle_A": {"Cu": -0.17}}, "ground_state": {"method": "r²SCAN", "program": "our DFT code", "energy_above_hull_meV_per_atom": 0, "magnetic_order_without_4f_moments": "none"}, "notes_on_the_results": {"notes": ["Another cut of this face gives 1.66 J/m², as the mean of its two sides."]}, "run_times": {"this_property": ["The learned potential PET-OMat, first guess at the structure, which DFT may not use (6 atoms): 10 s on 4 vCPUs (AMD EPYC).", "The learned potential PET-OMat, screening and relaxations of candidate slabs, 3 runs (at most 112 atoms): from 39 s (1 face) to 98 s (7 faces) on 16 vCPUs (Intel Xeon), summing to 3.1 min.", "Our DFT code, r²SCAN relaxation in a fixed cell, 7 runs (cell with vacuum, 4 steps): from 23 s (24 atoms, 64 k-points) to 1.9 min (48 atoms, 32 k-points) on 16 vCPUs, summing to 6.4 min.", "Our DFT code, r²SCAN single point, 9 runs: from 29 s (24 atoms, 121 k-points, cell with vacuum) to 2.8 min (48 atoms, 66 k-points, cell with vacuum) on 16 vCPUs, summing to 13 min.", "Our DFT code, r²SCAN single point, 3 runs (6 atoms): from 71 s (1,936 k-points) to 2.6 min (2,288 k-points) on 4 vCPUs (AMD EPYC), summing to 5.2 min.", "Together these used 6.4 vCPU-hours.", "These runs were for 7 cuts of its faces together."]}}